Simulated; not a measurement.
{"formula": "Li8Pb3", "space_group": "R-3m", "property": "electron–phonon coupling and superconductivity", "method": {"name": "Harmonic phonons and their coupling to the electrons by linear response in PBEsol, with spin–orbit coupling, and then the isotropic Eliashberg equations, with an assumed μ* of 0.13, the conventional value (arXiv:cond-mat/9604124), which we take at the phonons' root mean square energy", "program": "dft", "known_error": "In our tests on 11 heavy superconductors it gave 0.4 to 3.4 times the measured transition temperatures, and typically 0.8 times."}, "notes": ["The mesh of phonons stands for a supercell 15 Å wide. The electrons' smearing of 0.4 eV, with which the phonons were calculated, can hide a weak charge-density wave. For the sums over the Fermi surface, the phonons and their coupling were interpolated onto a much denser mesh.", "With an eighth of the points on the mesh for the Fermi surface, λ comes out within 1%. The full mesh's density of states is within 3% of the converged one. The phonons' own mesh wasn't refined. At q = (0, 0, 1.5) and q = (0.5, 0, 0.5) in the reciprocal axes of the cell that is given, where a distortion would double the primitive cell, the phonons are merely interpolated, so an instability there could be missed.", "A transition temperature of zero means that none was found down to 0.1 K.", "It's in PBEsol since we don't run r²SCAN's linear response with spin–orbit coupling."], "caution": "Some of these results are doubtful; see the notes after them.", "structure": {"cell": {"a": 4.742, "c": 32.027}, "sites": [["Li", "6c", 0, 0, 0.0883], ["Li", "6c", 0, 0, 0.1787], ["Li", "6c", 0, 0, 0.273], ["Li", "6c", 0, 0, 0.362], ["Pb", "3a", 0, 0, 0], ["Pb", "6c", 0, 0, 0.4528]], "relaxed_in": "r²SCAN", "starting_structure": "a measured one from the Crystallography Open Database"}, "values": {"electron_phonon_coupling_lambda": 0.34, "lambda_by_the_element_that_moves": {"Li": 0.15, "Pb": 0.19}, "three_lowest_branches_share_of_lambda_percent": 25, "most_strongly_coupled_share_of_the_zone_that_gives_half_of_lambda_percent": 43, "superconducting_temperature_K": 0.0, "superconducting_temperature_at_other_mu_star_K": {"0.10": 0.16, "0.16": 0}, "superconducting_temperature_anisotropic_K": 0.0, "sommerfeld_coefficient_with_phonon_enhancement_mJ_per_K2_per_mol_of_formula_units": 7.3, "states_of_both_spins_at_fermi_level_per_eV_per_atom": 0.21, "plasma_energy_eV": 3.8, "root_mean_square_fermi_speed_1e6_m_per_s": 0.69, "coupling_weighted_logarithmic_mean_phonon_energy_meV": 12, "coupling_weighted_root_mean_square_phonon_energy_meV": 22, "lambda_times_mean_square_phonon_energy_meV2": 170, "phonon_energy_below_which_half_of_lambda_lies_meV": 7.6, "highest_phonon_energy_meV": 45}, "ground_state": {"method": "r²SCAN", "program": "dft", "energy_above_hull_meV_per_atom": 0, "magnetic_order": "none"}, "notes_on_the_results": {"notes": ["The values aren't for the structure given, but for the one to which it relaxes again in PBEsol without spin–orbit coupling, where its volume is 2.3% smaller."]}, "run_times": {"this_property": ["PBEsol single point, 2 runs (11 atoms): 4 s (50 k-points) and 11 s (512 k-points) on 4 vCPUs (AMD EPYC).", "PBEsol relaxation (11 atoms, 242 k-points, 5 steps): 14 s on 4 vCPUs (AMD EPYC).", "PBEsol+SOC DFPT electron–phonon coupling with its ground state, Boltzmann resistivity and Eliashberg equations (11 atoms, 128 k-points, 16-point q-mesh, 3,456-point fine k- and q-mesh): 20 min on 60 vCPUs (AMD EPYC).", "Together these used 20 vCPU-hours."]}}